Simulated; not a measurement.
{"formula": "MoSeS", "space_group": "P-6m2", "property": "surface energy and band edges", "of": {"face": "(0 0 0 1)", "terminations": ["Se, with Mo at 1.68 Å beneath it as cut", "S, with Mo at 1.54 Å beneath it as cut"]}, "method": {"name": "r²SCAN+rVV10 on a slab, with HSE06 for the band edges that are marked so", "program": "dft", "known_error": "In our tests on ten faces, ionisation energies were on average 0.4 eV off in HSE06 and 0.8 in r²SCAN, and up to 1.1 and 1.7 too low (MgO), and seven faces' affinities 0.3 and 0.4 eV off on average, and up to 0.9 and 1.2; the surface energy is untested."}, "notes": ["Layers, chains or molecules can stay where they began, with forces under the limit, so the outer atoms' moves are unsure.", "The cut breaks no bond between nearest neighbours.", "The slab's two sides differ, so its energy and stress are their means, and any pair of numbers is in the order of the terminations.", "The slab is bare and stoichiometric. A learned potential (PET-OMat) chose its cut, and r²SCAN+rVV10 relaxed it from the crystal's own positions, with its middle held. A reconstruction may have been missed."], "caution": "The crystal's structure or ground state is in some doubt; see the notes after the results.", "structure": {"cell": {"a": 3.237, "c": 12.766}, "sites": [["Mo", "1a", 0, 0, 0], ["Mo", "1d", "1/3", "2/3", 0.5], ["Se", "2g", 0, 0, 0.3683], ["S", "2h", "1/3", "2/3", 0.1204]], "relaxed_in": "r²SCAN+rVV10", "starting_structure": "a calculated one from the Alexandria database", "slab": {"atoms": 12, "thickness_A": 25.5, "surface_cell": {"a": 3.24, "b": 3.24, "gamma": 120.0}}}, "values": {"mean_surface_energy_J_per_m2": 0.2, "cleavage_energy_meV_per_A2": 24.8, "ionisation_energy_eV": [5.31, 5.4], "electron_affinity_eV": [4.66, 4.74], "ionisation_energy_hse06_eV": [5.52, 5.58], "electron_affinity_hse06_eV": [4.53, 4.6], "mean_tensile_surface_stress_averaged_over_directions_N_per_m": 0.0, "outer_atoms_move_out_from_slab_middle_A": [{"Se": 0.0}, {"S": 0.0}]}, "ground_state": {"method": "r²SCAN+rVV10", "program": "dft", "energy_above_hull_meV_per_atom": 13, "magnetic_order": "none"}, "notes_on_the_results": {"notes": ["The remaining notes are on the crystal's structure and ground state.", "At its size, the gap in r²SCAN+rVV10 is typically 20 to 40% too narrow, by our tests, and can be under half the real one."]}, "run_times": {"this_property": ["The learned potential PET-OMat, first guess at the structure, which DFT may not use (6 atoms): 9 s on 4 vCPUs (AMD EPYC).", "The learned potential PET-OMat, screening and relaxations of candidate slabs (at most 128 atoms, 14 faces): 4.5 min on 16 vCPUs (AMD EPYC).", "r²SCAN+rVV10 single point, 5 runs: from 6 s (6 atoms, 25 k-points, cell with vacuum) to 16 s (12 atoms, 81 k-points, cell with vacuum) on 4 vCPUs (AMD EPYC), summing to 52 s.", "r²SCAN+rVV10 relaxation in a fixed cell (6 atoms, 49 k-points, cell with vacuum, 3 steps): 10 s on 4 vCPUs (AMD EPYC).", "r²SCAN+rVV10 relaxation in a fixed cell (12 atoms, 49 k-points, cell with vacuum, 2 steps): 8 s on 16 vCPUs (AMD EPYC).", "r²SCAN+rVV10 single point with band energies, 2 runs: 8 s (6 atoms, 243 k-points, bands at 1 k-point) and 16 s (12 atoms, 81 k-points, bands at 19 k-points, cell with vacuum) on 4 vCPUs (AMD EPYC).", "HSE06 single point with band energies (6 atoms, 243 k-points, bands at 2 k-points): 33 s on 16 vCPUs (AMD EPYC).", "HSE06 single point, 2 runs (6 atoms): 18 s (25 k-points, cell with vacuum) and 22 s (243 k-points) on 16 vCPUs (AMD EPYC).", "Together these used 1.7 vCPU-hours."]}}